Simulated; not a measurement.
{"formula": "LiNi3Ge", "space_group": "Cmcm", "property": "orbital make-up of the electronic states", "method": {"name": "r²SCAN, with Löwdin's projections of the states", "program": "our DFT code", "known_error": "In our tests on 61 crystals, our DFT code and VASP agreed within 0.05 eV on a centre and 1 point on a share nine times in ten, but another choice of orbitals often changes a share by 10 to 60% of itself, and typically moves a centre by 0.1 eV, or by 0.3 for an early metal's d and 0.7 for a metal's p."}, "notes": ["Our DFT code projects the states on free atoms' orbitals, made orthogonal by Löwdin's method, and our own script averages over energy, so counts and shares are approximate.", "A shell's centre is the mean energy of the middle 80% of its filled states, over all its element's atoms, and its marks are the means around their 10% and 90% points. Its count includes its share of the bonds, so a formally empty shell has one too.", "Energies are from the Fermi level, and states are counted down to −12 eV, or −17 for Ge 4s and Ge 4p. A shell may have gaps between its marks, so its centre is a mean and needn't be a level. Weight in a distant band can pull a mark far out, and the centre too.", "Densities of states are of both spins, and are converged to about 5%, except beside narrow peaks and in dips. Those at the Fermi level are averaged over about 0.1 eV, so beside a steep edge they take in its tail.", "The rest of the states lies in shells that aren't named, such as most elements' outer s, or in no orbital, as between the atoms. Most metals' empty p shells aren't projected on, so their neighbours' counts and shares take in part of that weight."], "structure": {"cell": {"a": 3.695, "b": 15.941, "c": 3.702}, "sites": [["Li", "4c", 0, 0.1491, 0.25], ["Ni", "4c", 0, 0.5512, 0.25], ["Ni", "4c", 0, 0.7504, 0.25], ["Ni", "4c", 0, 0.9485, 0.25], ["Ge", "4c", 0, 0.3502, 0.25]], "relaxed_in": "r²SCAN", "starting_structure": "a calculated one from the Alexandria database"}, "values": {"filled_shells": {"Ni 3d": {"electrons_per_atom": 8.9, "centre_eV": -1.95, "lower_mark_eV": -3.6, "upper_mark_eV": -0.6}, "Ge 4s": {"electrons_per_atom": 1.5, "centre_eV": -9.81, "lower_mark_eV": -11.1, "upper_mark_eV": -4.8}, "Ge 4p": {"electrons_per_atom": 3.3, "centre_eV": -4.31, "lower_mark_eV": -6.2, "upper_mark_eV": -1.6}}, "states_at_the_fermi_level_per_eV_per_atom": 0.45, "mean_states_per_eV_per_atom_in_ranges_from_the_fermi_level": {"−1.5 to 0 eV": 1.29, "−0.3 to 0 eV": 0.59, "0 to 0.3 eV": 0.45, "0 to 1.5 eV": 0.4}, "shares_at_the_fermi_level_percent": {"Ni 3d": 76, "Ge 4p": 12, "Ge 4s": 2, "the rest": 10}, "states_at_the_fermi_level_per_eV_per_atom_of_its_element": {"Ni 3d": 0.58, "Ge 4s": 0.039, "Ge 4p": 0.28}}, "ground_state": {"method": "r²SCAN", "program": "our DFT code", "energy_above_hull_meV_per_atom": 35, "magnetic_order": "none"}, "notes_on_the_results": {"notes": ["Within 1.5 eV of the Fermi level the density of states, per eV and atom and averaged over about 0.1 eV, is highest (2.26) at −1.40 eV. It stays above half of that from −2.33 to −1.18 eV, which reaches beyond those 1.5 eV. Within 1.5 eV of the Fermi level it is lowest (0.27) at the upper end of that range."]}, "run_times": {"this_property": ["Our DFT code, r²SCAN single point with density of states (10 atoms, 10×10×10 k-mesh, 18×18×18 k-mesh for the density of states): 61 s on 16 vCPUs (Intel Xeon)."]}}